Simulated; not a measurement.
{"material": "amorphous SiO₂/largely crystalline HfO₂ with an oxide layer of 50% Dy and 50% Nd", "family": "dipole layers between amorphous silica and largely crystalline hafnia", "design": {"dopant": "Dy", "codopant": "Nd", "share": 50}, "added_cations_1e14_per_cm2": {"Dy": 3.63, "Nd": 3.63}, "method": "Learned potentials made this structure. NEP89 quenched the two films, and PET-MAD relaxed them, and then, with every mass set to 25 u, melted the middle of the stack at 5000 K, held it at 3200 K for 4.5 ps, cooled it to 1400 K in 9 ps and then to 100 K, and relaxed it. r²SCAN in our DFT code at 500 eV (PAW, Γ point, dipole correction) then relaxed it for up to 12 steps, towards 0.12 eV/Å. Atoms tagged 0 stayed where the potentials put them, and those tagged 2 moved as one body. The undoped stacks' and crystalline oxides' values were calculated beforehand in our DFT code, with the same PAW files. A threshold shift is the vacuum step of a blank, which is the same stack with a layer of HfO₂, less this stack's. The learned potential is poor for open 4f shells, so it melted Y in place of Dy, and only the DFT relaxation tells the two apart. There Dy is trivalent, with its 4f electrons held in the core, so their levels are left out of the gap. The learned potential is poor for open 4f shells, so it melted La in place of Nd, and only the DFT relaxation tells the two apart. There Nd is trivalent, with its 4f electrons held in the core, so their levels are left out of the gap.", "check_against_measurements": "This method missed its check: for six elements, differences between mean shifts were 0.32 V off, where 0.25 was allowed and predicting no change gives 0.44. That supports a large change's direction, and not its size. The other quantities are unchecked. Measured with Dy alone, in other stacks: about −0.25 V from a 1 nm cap, of which an unknown share reached the interface (Van Elshocht et al., Journal of Vacuum Science and Technology B 27, 209, 2009). No measured shift was compared for Nd.", "limits": "There is no silicon channel, gate metal or fixed charge, and the layer was put at the interface by hand. The potentials have no explicit long-range electrostatics. PET-MAD's energies favour large dipoles more than r²SCAN's do, so it probably exaggerates differences between layers. The slab's free faces can set its gap. The melt's height is fixed by an assumed volume for each oxide, which the added thickness mostly repeats.", "note": "This is one small glass. Its step scatters from glass to glass by 0.6 to 1.2 V, depending on the layer, so only the mean of many is a prediction. A state's shares are as our DFT code divides it among the atoms, and another division would give other shares.", "caution": "Some of these results are doubtful; see the notes after them.", "zero_of_the_shifts": "The blank only adds HfO₂ to HfO₂, which should shift nothing, yet its vacuum step lies 0.26 ± 0.05 V from that of the stack with no layer, for an unknown cause. So the zero of these shifts is unsure by about that much, and those from the blank were mostly more negative than the measured ones.", "threshold_shift_of_all_cells_V": {"mean": -0.592, "standard_error": 0.069, "cells": 128, "mean_from_the_stack_with_no_layer": -0.327}, "r2SCAN": {"vacuum_step_hafnia_less_silica_eV": -0.065, "slab_gap_eV": 4.439, "highest_filled_state_shares": {"Si": 0.0, "O": 0.95, "Hf": 0.04, "Nd": 0.01, "Dy": 0.01}, "lowest_empty_state_shares": {"Si": 0.12, "O": 0.63, "Hf": 0.08, "Nd": 0.04, "Dy": 0.13}, "threshold_shift_V": -1.475, "largest_force_left_eV_per_angstrom": 0.33, "dopants": {"Dy": {"effective_coordination_number": 5.54, "oxygen_bond_angstrom": 2.305, "share_of_its_oxygens_on_Si": 0.67, "share_of_its_oxygens_on_Hf": 0.39}, "Nd": {"effective_coordination_number": 5.47, "oxygen_bond_angstrom": 2.386, "share_of_its_oxygens_on_Si": 0.32, "share_of_its_oxygens_on_Hf": 0.74}}, "Si_O_Si_bridges": 42, "oxygens_on_one_Si": 12, "O_O_bonds": 0}, "structure_from_the_learned_potentials": {"cell_angstrom": [10.5, 10.5, 30.0], "elements": "Si O Si O O O O Si Si Si O Si Si O O O O O Si O O O Si Si O O Si O O Si Si O Si O O O O O Si O O Si O O O O O Si Si O O O O Si Si O O O O O O Si Si O O O O Si O Si O O O Hf Hf O Hf Hf O Hf Hf O O O O O O O O O Hf Hf Hf O O O O O O O Hf Hf Hf Hf O O O O Hf O O O Hf O O Hf O O O O O Hf O O O O O Hf O O O O Hf O Hf Hf Hf Hf O O O O O Hf O Nd O O O Nd Dy Nd Dy O O O O Dy Dy Nd O O O O", "tags": "11111001000011011001110101010110000100111000010100101100000111001011101122211121121121111122211112121112121211111212221211212212111211111211122111111111111111111111", "positions_angstrom": [[6.329, 6.934, 9.852], [6.565, 9.682, 12.583], [1.69, 4.152, 10.801], [9.755, 9.162, 12.361], [7.24, 0.37, 10.113], [4.228, 0.771, 6.256], [3.615, 0.023, 8.611], [10.387, 6.371, 10.397], [8.544, 1.323, 6.372], [1.654, 8.799, 6.876], [7.317, 7.693, 6.353], [6.32, 3.353, 6.408], [7.952, 6.054, 12.124], [7.062, 3.109, 10.477], [10.498, 6.438, 8.797], [6.522, 6.153, 11.3], [8.944, 6.69, 11.0], [3.289, 8.769, 6.707], [4.272, 9.977, 7.226], [4.702, 6.965, 9.656], [6.662, 8.452, 10.222], [7.794, 6.834, 13.492], [1.027, 1.058, 6.088], [5.811, 3.052, 9.444], [3.034, 5.487, 8.273], [4.608, 2.174, 10.033], [7.544, 6.204, 6.996], [5.271, 0.523, 15.711], [8.376, 9.32, 8.236], [3.814, 1.047, 10.875], [7.194, 3.231, 12.126], [3.107, 3.1, 7.382], [0.102, 6.146, 7.218], [7.594, 2.522, 5.824], [7.888, 10.376, 5.956], [8.05, 2.056, 12.811], [9.104, 5.886, 6.689], [1.35, 9.315, 8.418], [10.412, 0.071, 11.716], [9.828, 0.258, 10.193], [10.464, 2.796, 15.514], [2.081, 4.222, 7.918], [1.308, 1.248, 7.693], [0.946, 4.78, 6.91], [2.177, 1.953, 5.309], [0.286, 4.94, 11.054], [8.712, 1.345, 8.017], [6.306, 9.84, 10.987], [7.343, 9.203, 6.956], [6.665, 4.953, 6.416], [5.775, 3.469, 12.814], [1.139, 9.95, 5.829], [4.723, 10.184, 10.857], [3.978, 5.532, 9.564], [8.544, 0.18, 9.14], [5.803, 9.532, 7.348], [6.145, 2.661, 7.887], [0.892, 7.412, 6.568], [7.179, 6.339, 8.575], [8.321, 4.481, 12.386], [1.493, 3.616, 9.295], [0.73, 8.413, 12.287], [2.012, 0.276, 8.804], [4.918, 3.121, 5.571], [0.937, 7.388, 11.069], [10.025, 1.533, 5.727], [1.441, 9.808, 11.786], [4.972, 9.402, 15.8], [5.22, 4.549, 9.368], [3.613, 2.255, 6.082], [4.221, 6.04, 13.604], [6.428, 8.693, 15.482], [1.976, 9.597, 22.842], [8.982, 7.926, 23.972], [0.243, 5.489, 22.364], [0.193, 6.281, 20.35], [9.005, 2.581, 21.75], [8.959, 2.144, 16.75], [8.992, 4.5, 22.869], [5.577, 2.058, 17.261], [5.479, 7.86, 20.17], [7.233, 6.681, 24.1], [7.312, 1.274, 17.909], [5.118, 4.03, 17.707], [5.48, 1.533, 23.546], [8.963, 9.682, 18.805], [8.763, 6.918, 18.35], [5.427, 6.692, 18.493], [2.124, 7.034, 18.538], [3.736, 1.467, 12.432], [3.723, 0.198, 23.379], [7.224, 0.197, 23.391], [5.48, 7.934, 23.966], [5.46, 1.798, 19.633], [3.86, 0.996, 21.536], [7.292, 8.843, 20.597], [3.729, 3.54, 21.333], [3.735, 9.12, 24.682], [0.196, 8.958, 20.535], [8.983, 1.53, 23.562], [0.199, 0.446, 19.608], [2.569, 6.523, 14.502], [3.775, 0.368, 19.56], [3.743, 5.492, 22.362], [3.695, 6.086, 20.336], [1.982, 1.534, 23.544], [7.255, 6.288, 20.49], [1.971, 7.027, 22.165], [3.721, 5.566, 18.16], [1.977, 1.548, 19.904], [7.144, 1.079, 21.584], [4.113, 9.007, 17.078], [1.97, 2.576, 21.73], [5.493, 4.506, 22.859], [8.993, 1.588, 19.942], [0.222, 0.196, 23.389], [5.473, 7.026, 22.16], [3.732, 6.679, 24.103], [7.042, 2.561, 15.821], [0.228, 9.116, 24.691], [4.066, 8.907, 14.483], [7.268, 0.281, 19.68], [7.222, 9.118, 24.691], [3.149, 6.49, 16.386], [1.992, 4.504, 22.861], [0.233, 6.675, 24.109], [7.246, 3.632, 21.142], [7.248, 5.49, 22.362], [8.988, 3.976, 17.706], [1.92, 9.691, 18.835], [8.727, 0.339, 15.644], [5.482, 9.598, 22.83], [2.12, 8.708, 17.105], [3.684, 8.865, 20.528], [1.912, 2.172, 16.827], [8.988, 7.803, 20.183], [5.474, 2.577, 21.706], [1.979, 7.929, 23.971], [3.626, 1.427, 17.71], [0.226, 1.07, 21.614], [0.236, 3.591, 21.29], [8.985, 7.022, 22.164], [8.976, 9.593, 22.845], [1.924, 7.884, 20.325], [2.254, 0.988, 10.246], [2.427, 0.232, 13.95], [1.768, 10.441, 16.11], [2.18, 4.069, 17.703], [1.802, 3.207, 12.059], [8.818, 8.76, 16.626], [3.654, 3.633, 13.328], [7.159, 4.926, 18.703], [10.452, 3.326, 13.429], [0.122, 1.242, 12.763], [3.055, 5.089, 10.846], [1.415, 7.996, 13.663], [0.412, 7.728, 16.53], [5.804, 7.689, 13.526], [7.107, 0.814, 14.325], [0.24, 5.574, 17.91], [5.538, 9.773, 19.157], [0.173, 1.444, 17.779], [2.8, 2.38, 15.009], [1.627, 4.903, 14.103]]}, "structure_after_r2SCAN": {"cell_angstrom": [10.5, 10.5, 30.0], "elements": "Si O Si O O O O Si Si Si O Si Si O O O O O Si O O O Si Si O O Si O O Si Si O Si O O O O O Si O O Si O O O O O Si Si O O O O Si Si O O O O O O Si Si O O O O Si O Si O O O Hf Hf O Hf Hf O Hf Hf O O O O O O O O O Hf Hf Hf O O O O O O O Hf Hf Hf Hf O O O O Hf O O O Hf O O Hf O O O O O Hf O O O O O Hf O O O O Hf O Hf Hf Hf Hf O O O O O Hf O Nd O O O Nd Dy Nd Dy O O O O Dy Dy Nd O O O O", "tags": "11111001000011011001110101010110000100111000010100101100000111001011101122211121121121111122211112121112121211111212221211212212111211111211122111111111111111111111", "positions_angstrom": [[6.306, 6.908, 9.836], [6.422, 9.591, 12.516], [1.661, 4.086, 10.764], [9.575, 9.129, 12.188], [7.244, 0.347, 10.115], [4.228, 0.771, 6.256], [3.615, 0.023, 8.611], [10.345, 6.276, 10.395], [8.544, 1.323, 6.372], [1.654, 8.799, 6.876], [7.317, 7.693, 6.353], [6.32, 3.353, 6.408], [7.91, 6.036, 12.14], [7.099, 3.151, 10.373], [10.498, 6.438, 8.797], [6.478, 6.154, 11.301], [8.899, 6.616, 10.988], [3.289, 8.769, 6.707], [4.272, 9.977, 7.226], [4.674, 6.958, 9.68], [6.664, 8.426, 10.143], [7.69, 6.83, 13.492], [1.027, 1.058, 6.088], [5.786, 3.052, 9.436], [3.034, 5.487, 8.273], [4.601, 2.164, 10.061], [7.544, 6.204, 6.996], [4.494, 0.262, 15.244], [8.376, 9.32, 8.236], [3.816, 1.01, 10.893], [7.2, 3.195, 12.024], [3.107, 3.1, 7.382], [0.102, 6.146, 7.218], [7.594, 2.522, 5.824], [7.888, 10.376, 5.956], [7.993, 1.978, 12.681], [9.104, 5.886, 6.689], [1.35, 9.315, 8.418], [10.332, 0.022, 11.66], [9.854, 0.289, 10.123], [9.796, 2.87, 15.381], [2.081, 4.222, 7.918], [1.308, 1.248, 7.693], [0.946, 4.78, 6.91], [2.177, 1.953, 5.309], [0.218, 4.813, 10.99], [8.712, 1.345, 8.017], [6.28, 9.788, 10.924], [7.343, 9.203, 6.956], [6.665, 4.953, 6.416], [5.733, 3.259, 12.662], [1.139, 9.95, 5.829], [4.715, 10.157, 10.75], [3.942, 5.529, 9.584], [8.544, 0.18, 9.14], [5.803, 9.532, 7.348], [6.145, 2.661, 7.887], [0.892, 7.412, 6.568], [7.179, 6.339, 8.575], [8.245, 4.464, 12.387], [1.485, 3.574, 9.252], [0.524, 8.35, 12.284], [2.012, 0.276, 8.804], [4.918, 3.121, 5.571], [0.87, 7.264, 11.148], [10.025, 1.533, 5.727], [1.328, 9.696, 11.774], [4.325, 9.135, 15.414], [5.182, 4.546, 9.386], [3.613, 2.255, 6.082], [4.209, 5.803, 13.514], [5.775, 8.376, 15.391], [1.015, 9.388, 22.342], [8.021, 7.717, 23.473], [-0.718, 5.28, 21.864], [-0.774, 6.098, 19.809], [8.037, 2.399, 21.275], [8.067, 2.072, 16.397], [8.031, 4.291, 22.37], [4.658, 1.924, 16.951], [4.558, 7.724, 19.709], [6.272, 6.472, 23.601], [6.45, 1.13, 17.458], [4.19, 3.882, 17.406], [4.52, 1.325, 23.047], [8.04, 9.51, 18.36], [7.778, 6.8, 17.831], [4.446, 6.583, 18.064], [1.189, 6.877, 18.036], [3.811, 1.332, 12.489], [2.762, -0.011, 22.88], [6.264, -0.011, 22.891], [4.519, 7.725, 23.466], [4.545, 1.592, 19.161], [2.866, 0.804, 21.032], [6.353, 8.694, 20.128], [2.777, 3.345, 20.825], [2.774, 8.911, 24.183], [-0.75, 8.761, 20.076], [8.022, 1.321, 23.063], [-0.753, 0.229, 19.165], [2.461, 6.509, 14.133], [2.811, 0.158, 19.079], [2.782, 5.284, 21.863], [2.674, 5.89, 19.876], [1.021, 1.325, 23.045], [6.311, 6.122, 19.995], [1.01, 6.818, 21.666], [2.756, 5.369, 17.834], [1.024, 1.415, 19.328], [6.183, 0.895, 21.105], [3.163, 8.816, 16.46], [1.017, 2.38, 21.232], [4.532, 4.298, 22.36], [8.055, 1.386, 19.494], [-0.739, -0.013, 22.89], [4.512, 6.817, 21.66], [2.772, 6.47, 23.604], [5.972, 2.576, 15.484], [-0.733, 8.907, 24.191], [3.688, 8.584, 13.955], [6.331, 0.114, 19.215], [6.261, 8.91, 24.191], [2.397, 6.266, 16.014], [1.031, 4.295, 22.361], [-0.728, 6.466, 23.61], [6.286, 3.439, 20.66], [6.287, 5.281, 21.862], [8.041, 3.908, 17.288], [0.985, 9.51, 18.363], [7.816, 0.421, 15.19], [4.521, 9.39, 22.331], [1.156, 8.567, 16.6], [2.736, 8.678, 20.041], [0.947, 2.074, 16.573], [8.032, 7.616, 19.686], [4.527, 2.393, 21.226], [1.018, 7.72, 23.471], [2.745, 1.229, 17.243], [-0.674, 0.876, 21.123], [-0.724, 3.394, 20.804], [8.025, 6.814, 21.665], [8.015, 9.384, 22.345], [0.97, 7.688, 19.835], [2.257, 0.92, 10.277], [2.148, 0.212, 13.876], [0.858, 10.344, 15.692], [1.218, 3.946, 17.403], [1.857, 3.017, 11.892], [7.993, 8.798, 16.166], [3.489, 3.566, 13.303], [6.205, 4.948, 18.108], [10.456, 3.214, 13.373], [0.106, 1.146, 12.731], [2.977, 5.098, 10.831], [1.029, 7.955, 13.736], [-0.569, 7.621, 16.187], [5.614, 7.521, 13.307], [6.26, 1.073, 13.838], [-0.731, 5.512, 17.43], [4.589, 9.601, 18.64], [-0.817, 1.245, 17.36], [1.972, 2.381, 14.711], [1.533, 4.898, 13.622]]}, "notes_on_the_results": {"known_limit": "Where our DFT code holds a lanthanide's 4f shell in the core, it uses pslibrary's PAW files with an added f projector. That projector was set by agreement with VASP, so a repeat in VASP isn't wholly independent. "}, "run_times": ["melt and quench of 2 cells with the learned potential PET-MAD, 64 runs (164 atoms): 3,372 to 6,911 s each on 4 vCPUs (AMD EPYC).", "r²SCAN relaxation in our DFT code, 128 runs (164 atoms): 130 to 1,704 s each on 16 vCPUs (AMD EPYC, Intel Xeon).", "HSE06 single point in our DFT code, 4 runs (164 atoms): 450 to 790 s each on 16 vCPUs (AMD EPYC)."]}